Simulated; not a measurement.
{"property": "hyperfine couplings of a paramagnetic defect, as ESR and ENDOR would see them", "host": "orthorhombic Si₂N₂O", "formula": "Si2N2O", "defect": "C on a site of N next to a vacancy of O", "symbol": "C_N–v_O", "charge": 0, "spin_S": "1/2", "method": "Every coupling is calculated by DFT, and not measured, in the plane-wave PAW program VASP 6.6.1 (a patched build), with the tensors as in Szász, Hornos, Marsman and Gali (Phys. Rev. B 88, 075202). Each is under its method's name: the screened hybrid HSE06; DD-PBE0, an unscreened hybrid with a share of 1/ε∞ = 0.311 of exact exchange (with ε∞ from r²SCAN in our DFT code); the meta-GGA r²SCAN; or the GGA PBEsol. With less exact exchange a trapped carrier tends to spread further. The cell has 160 sites, on r²SCAN's lattice from our DFT code, with the Γ point alone, a cutoff of 400 eV and the PAW files C, N, O and Si_GW. The starting structure and the spin came from an earlier search over sites, shapes and spins, in r²SCAN and HSE06 in our DFT code. HSE06 relaxed it at that spin, aiming at forces under 0.05 eV/Å. Each method was then made self-consistent at that one structure and spin, from HSE06's orbitals. The contact term includes VASP's perturbative term for the core's polarisation at C, N and O, which VASP finds with a GGA's potential in every method. It leaves out the frozen core's polarisation at Si. The calculation is scalar-relativistic, with no spin–orbit coupling, and so has no g shift and no orbital term. It has no vibrations either. Nuclear spins, moments and abundances are from EasySpin's table, after Stone (IAEA INDC(NDS)-0658 and 0650).", "lab_check": "For nuclei other than transition-metal guests' own, the method passed its check against 73 measured couplings of 45 centres: HSE06's median error in a coupling's size was 7%, with 65 within 30%. DD-PBE0's was 7%, r²SCAN's 10% and PBEsol's 19%. HSE06's median error in 16 measured quadrupole couplings' sizes was 8%, and 58 of 71 centres had the point group of their source's model. Signs weren't checked, and many of the measured values were read from abstracts or from others' tables. Another 8 measured centres have no finished calculation.", "known_error": "In tests in HSE06 on a few centres, the largest coupling of the atom with the most spin changed by up to 7% in a cell twice as large (5 centres, in SiC, AlN, Si₃N₄ and HfO₂), by up to 3% with a higher cutoff and finer grids (9 centres), and by under 1% when relaxed further (10). In the first two of those tests, weaker couplings changed by up to 11% and 6%. All of those were at the Γ point. For five more centres in smaller cells of InGaZnO₄, In₂O₃ and ZnO, three of them at a mean-value point, the higher cutoff and finer grids changed none by over 4%. In narrower gaps the spin reaches further, and the errors are larger: for Se⁺ in Si, in PBEsol, 512 sites on a mesh changed the nearest Si's coupling by about 20%, and a weaker one by over a factor of two. Each PAW file was tested on a few small radicals or free ions, against all-electron X2C in PySCF in the same functional, with the coupling's operator by our own code. Each isotope below has VASP's error in a for the worst test with s-like spin, and for the worst with pure p or d spin, whose a comes from polarisation alone, where there was such a test. Those errors are percentages of the all-electron HSE06 value, and a positive one lies on the side away from zero. With p or d spin, much of r²SCAN's and PBEsol's difference from HSE06 in a is this error in the core's treatment, so b and the atoms' spins compare the functionals more fairly. The field gradients weren't tested in that way. Quadrupole couplings of B, Zn, Ga, Ge and In may be somewhat off. Searching 61 defects again, with three times the random moves, found a lower state at 7 of their 183 stable charges (4%).", "definitions": "Couplings are for H = S·A·I, with the state's whole spin S, and include the sign of the isotope's magnetic moment. The isotropic part a is the contact term. The axial part b is half of the dipolar principal value of largest size, so an axial tensor has a + 2b along its axis and a − b across it. At g = 2, 28.0 MHz splits a line by 1 mT. Vzz is the electric field gradient's principal value of largest size, and η is |Vxx − Vyy|/|Vzz|. In the methods other than HSE06, b and Vzz are from the principal values whose axes lie nearest to HSE06's. An atom's spin is the net spin, in electrons, of all the space that is nearer to it than to any other atom, so a vacancy's is shared among its neighbours. The parts by angular momentum are those within its PAW sphere, which misses much of a diffuse orbital and can take in some of a neighbour's. Places are in Å from the defect's middle. They and the axes are in the Cartesian frame of the primitive cell below. A small v is a vacancy.", "structure_in_HSE06": {"in_words": "One C lies on a 3-fold site of N, with 3 Si at 1.81 to 1.84 Å. A 2-fold site of O is empty, 2.49 Å from the C. Of the host's other atoms, these have drawn together: Si–Si from 3.14 to 2.58 Å.", "atoms_as_element_x_y_z_spin": ["C 1.13 0.45 0.25 0.78", "Si 0.11 -0.85 -0.55 0.01", "Si -2.47 -0.82 -0.52 0.02", "Si 1.69 0.29 1.97 0.02", "Si 1.71 2.00 -0.54 0.01"]}, "spin_on_all_atoms_by_element": {"HSE06": {"C": 0.78, "N": 0.11, "O": 0.04, "Si": 0.07}, "DD-PBE0": {"C": 0.79, "N": 0.1, "O": 0.03, "Si": 0.07}, "r²SCAN": {"C": 0.77, "N": 0.12, "O": 0.04, "Si": 0.07}, "PBEsol": {"C": 0.71, "N": 0.15, "O": 0.05, "Si": 0.09}}, "isotopes": {"¹³C": {"I": "1/2", "γ/2π_MHz/T": 10.708, "natural_abundance_percent": 1.07, "tests_on_radicals": {"with s-like spin": {"all_electron_a_in_HSE06_MHz": 288, "VASP's_error_percent": {"HSE06": 1, "r²SCAN": 9, "PBEsol": 5}}, "with pure p spin": {"all_electron_a_in_HSE06_MHz": 83.2, "VASP's_error_percent": {"HSE06": 5, "r²SCAN": 40, "PBEsol": 19}}, "VASP's_error_in_b_in_HSE06_percent": 3}}, "²⁹Si": {"I": "1/2", "γ/2π_MHz/T": -8.465, "natural_abundance_percent": 4.6832, "tests_on_radicals": {"with s-like spin": {"all_electron_a_in_HSE06_MHz": -416, "VASP's_error_percent": {"HSE06": 1, "r²SCAN": -5, "PBEsol": 2}}, "with pure p spin": {"all_electron_a_in_HSE06_MHz": -145, "VASP's_error_percent": {"HSE06": 3, "r²SCAN": -15, "PBEsol": 8}}, "VASP's_error_in_b_in_HSE06_percent": -1}}, "¹⁴N": {"I": "1", "γ/2π_MHz/T": 3.078, "Q_barn": 0.02044, "natural_abundance_percent": 99.632, "tests_on_radicals": {"with s-like spin": {"all_electron_a_in_HSE06_MHz": 127, "VASP's_error_percent": {"HSE06": 2, "r²SCAN": 13, "PBEsol": 5}}, "with pure p spin": {"all_electron_a_in_HSE06_MHz": 26.2, "VASP's_error_percent": {"HSE06": 6, "r²SCAN": 67, "PBEsol": 22}}, "VASP's_error_in_b_in_HSE06_percent": 3}}, "¹⁷O": {"I": "5/2", "γ/2π_MHz/T": -5.774, "Q_barn": -0.0256, "natural_abundance_percent": 0.038, "tests_on_radicals": {"with s-like spin": {"all_electron_a_in_HSE06_MHz": -275, "VASP's_error_percent": {"HSE06": 3, "r²SCAN": 15, "PBEsol": 6}}, "with pure p spin": {"all_electron_a_in_HSE06_MHz": -58.8, "VASP's_error_percent": {"HSE06": 5, "r²SCAN": 69, "PBEsol": 19}}, "VASP's_error_in_b_in_HSE06_percent": 2}}}, "about_the_shells": "No symmetry was imposed on the runs. The approximate point group has those of the crystal's operations that keep the nearby atoms within 0.07 Å (0.2 Å in a flexible network, if its bonds match), and the main spins and their couplings within 15%, in HSE06 or on a mesh if one was run. Spins and tensors are averaged over it, since the supercell and its k-point often have less symmetry than the defect. Where they split like nuclei by more than that, the group found is too low. A shell is the nuclei of one element that lie about as far from the defect's middle and whose principal values match within about 5% of the largest, by symmetry or by chance. Its values are their mean, and its place, neighbours and axis are those of one of them. Only the defect's own atoms, those with the most spin and the most strongly coupled are given, and none that lies nearly as close to the defect's image in the next cell. The values are for one frozen structure, whose spin can be gathered on fewer atoms than ESR finds. A real centre that hops or tunnels between like distortions shows their average, and one on another of the host's sites may differ.", "approximate_point_group": "C1", "shells": [{"nucleus": "¹³C", "count": 1, "role": "the defect's own and the one with the most spin in HSE06", "place_Å": "1.13 0.45 0.25", "neighbours": "3 Si at 1.81 to 1.84 Å", "spin_on_each_atom": {"HSE06": 0.782, "DD-PBE0": 0.793, "r²SCAN": 0.77, "PBEsol": 0.71}, "spin_in_its_sphere_in_HSE06": {"s": 0.021, "p": 0.366}, "isotropic_a_MHz": {"HSE06": 57.1, "DD-PBE0": 59.6, "r²SCAN": 107, "PBEsol": 44.6}, "core's_part_of_a_in_HSE06_MHz": -74.5, "axial_b_MHz": {"HSE06": 65.6, "DD-PBE0": 66.1, "r²SCAN": 65.9, "PBEsol": 59.4}, "principal_values_in_HSE06_MHz": [188, -8.52, -8.3], "axis_of_b_in_HSE06": "0.77 -0.54 -0.33"}, {"nucleus": "²⁹Si", "count": 1, "place_Å": "0.11 -0.85 -0.55", "from_the_nearest_atom_with_the_most_spin_Å": 1.84, "neighbours": "2 N at 1.76 to 1.77 Å and 1 C at 1.84 Å", "spin_on_each_atom": {"HSE06": 0.011, "DD-PBE0": 0.01, "r²SCAN": 0.008, "PBEsol": 0.019}, "spin_in_its_sphere_in_HSE06": {"s": -0.004, "p": -0.012, "d": 0.012}, "isotropic_a_MHz": {"HSE06": 39.2, "DD-PBE0": 41.7, "r²SCAN": 37.8, "PBEsol": 26.0}, "axial_b_MHz": {"HSE06": 0.88, "DD-PBE0": 0.88, "r²SCAN": 1.16, "PBEsol": 0.86}, "principal_values_in_HSE06_MHz": [41.0, 38.8, 37.9], "axis_of_b_in_HSE06": "-0.42 0.79 0.45"}, {"nucleus": "²⁹Si", "count": 1, "place_Å": "-2.47 -0.82 -0.52", "from_the_nearest_atom_with_the_most_spin_Å": 3.9, "neighbours": "3 N at 1.74 to 1.76 Å", "spin_on_each_atom": {"HSE06": 0.021, "DD-PBE0": 0.02, "r²SCAN": 0.023, "PBEsol": 0.025}, "spin_in_its_sphere_in_HSE06": {"s": 0.004, "p": 0.007, "d": 0.001}, "isotropic_a_MHz": {"HSE06": -33.0, "DD-PBE0": -32.8, "r²SCAN": -34.8, "PBEsol": -35.6}, "axial_b_MHz": {"HSE06": -2.67, "DD-PBE0": -2.63, "r²SCAN": -2.8, "PBEsol": -2.95}, "principal_values_in_HSE06_MHz": [-38.3, -30.4, -30.2], "axis_of_b_in_HSE06": "1.00 0.04 0.06"}, {"nucleus": "²⁹Si", "count": 1, "place_Å": "1.71 2.00 -0.54", "from_the_nearest_atom_with_the_most_spin_Å": 1.82, "neighbours": "1 O at 1.63 Å, 2 N at 1.72 Å and 1 C at 1.82 Å", "spin_on_each_atom": {"HSE06": 0.013, "DD-PBE0": 0.013, "r²SCAN": 0.01, "PBEsol": 0.015}, "spin_in_its_sphere_in_HSE06": {"s": -0.004, "p": -0.006, "d": 0.008}, "isotropic_a_MHz": {"HSE06": 36.5, "DD-PBE0": 37.8, "r²SCAN": 37.0, "PBEsol": 30.4}, "axial_b_MHz": {"HSE06": 0.88, "DD-PBE0": 0.94, "r²SCAN": 0.93, "PBEsol": 0.65}, "principal_values_in_HSE06_MHz": [38.2, 36.4, 34.7]}, {"nucleus": "²⁹Si", "count": 1, "place_Å": "1.69 0.29 1.97", "from_the_nearest_atom_with_the_most_spin_Å": 1.81, "neighbours": "1 O at 1.63 Å, 2 N at 1.72 to 1.73 Å and 1 C at 1.81 Å", "spin_on_each_atom": {"HSE06": 0.018, "DD-PBE0": 0.018, "r²SCAN": 0.014, "PBEsol": 0.019}, "spin_in_its_sphere_in_HSE06": {"s": -0.004, "p": -0.005, "d": 0.009}, "isotropic_a_MHz": {"HSE06": 35.2, "DD-PBE0": 36.7, "r²SCAN": 35.7, "PBEsol": 28.8}, "axial_b_MHz": {"HSE06": -1.23, "DD-PBE0": -1.26, "r²SCAN": -1.2, "PBEsol": -1.11}, "principal_values_in_HSE06_MHz": [37.2, 35.8, 32.8], "axis_of_b_in_HSE06": "0.88 -0.46 -0.11"}, {"nucleus": "¹⁴N", "count": 1, "place_Å": "0.81 3.24 0.25", "from_the_nearest_atom_with_the_most_spin_Å": 2.8, "neighbours": "3 Si at 1.72 to 1.73 Å", "spin_on_each_atom": {"HSE06": 0.034, "DD-PBE0": 0.033, "r²SCAN": 0.039, "PBEsol": 0.045}, "spin_in_its_sphere_in_HSE06": {"s": 0.003, "p": 0.023}, "isotropic_a_MHz": {"HSE06": 7.84, "DD-PBE0": 7.97, "r²SCAN": 8.84, "PBEsol": 7.26}, "core's_part_of_a_in_HSE06_MHz": -1.64, "axial_b_MHz": {"HSE06": 1.88, "DD-PBE0": 1.8, "r²SCAN": 2.17, "PBEsol": 2.3}, "principal_values_in_HSE06_MHz": [11.6, 5.98, 5.94], "axis_of_b_in_HSE06": "0.38 0.92 0.14", "quadrupole_coupling_eQVzz/h_MHz": {"HSE06": -2.12, "DD-PBE0": -2.14, "r²SCAN": -1.99, "PBEsol": -1.9}, "η_in_HSE06": 0.08}, {"nucleus": "¹⁷O", "count": 1, "place_Å": "3.29 0.00 2.13", "from_the_nearest_atom_with_the_most_spin_Å": 2.89, "neighbours": "2 Si at 1.63 Å", "spin_on_each_atom": {"HSE06": 0.015, "DD-PBE0": 0.015, "r²SCAN": 0.017, "PBEsol": 0.019}, "spin_in_its_sphere_in_HSE06": {"s": 0.001, "p": 0.011}, "isotropic_a_MHz": {"HSE06": -5.94, "DD-PBE0": -6.14, "r²SCAN": -6.56, "PBEsol": -4.94}, "core's_part_of_a_in_HSE06_MHz": 1.83, "axial_b_MHz": {"HSE06": -2.56, "DD-PBE0": -2.48, "r²SCAN": -2.9, "PBEsol": -3.01}, "principal_values_in_HSE06_MHz": [-11.1, -3.43, -3.33], "axis_of_b_in_HSE06": "0.48 -0.04 0.88", "quadrupole_coupling_eQVzz/h_MHz": {"HSE06": -5.5, "DD-PBE0": -5.54, "r²SCAN": -5.23, "PBEsol": -5.15}, "η_in_HSE06": 0.12}, {"nucleus": "²⁹Si", "count": 1, "place_Å": "1.73 1.97 4.37", "from_the_nearest_atom_with_the_most_spin_Å": 4.43, "neighbours": "1 O at 1.63 Å and 3 N at 1.71 to 1.73 Å", "spin_on_each_atom": {"HSE06": 0.002, "DD-PBE0": 0.002, "r²SCAN": 0.003, "PBEsol": 0.003}, "spin_in_its_sphere_in_HSE06": {"s": 0.001, "p": 0.001}, "isotropic_a_MHz": {"HSE06": -6.48, "DD-PBE0": -6.32, "r²SCAN": -7.2, "PBEsol": -7.3}, "axial_b_MHz": {"HSE06": -0.66, "DD-PBE0": -0.65, "r²SCAN": -0.71, "PBEsol": -0.7}, "principal_values_in_HSE06_MHz": [-7.79, -5.87, -5.77], "axis_of_b_in_HSE06": "0.11 -0.02 0.99"}], "agreement_between_methods": {"about": "Each is against HSE06. The overlap is 1 − Σ|s − s′|/Σ(|s| + |s′|) over all atoms, and is 1 where their spins are the same. The counts and the mean are over the shells above that have a principal value of 5 MHz or more in HSE06, and the mean is of the changes' sizes, in the principal value whose axis lies nearest to that of HSE06's largest.", "DD-PBE0": {"overlap_of_the_atoms'_spins": 0.99, "shells_with_the_same_sign_of_a": "8 of 8", "same_strongest_shell": true, "mean_change_in_the_largest_principal_value_percent": 2}, "r²SCAN": {"overlap_of_the_atoms'_spins": 0.98, "shells_with_the_same_sign_of_a": "8 of 8", "same_strongest_shell": true, "mean_change_in_the_largest_principal_value_percent": 9}, "PBEsol": {"overlap_of_the_atoms'_spins": 0.93, "shells_with_the_same_sign_of_a": "8 of 8", "same_strongest_shell": true, "mean_change_in_the_largest_principal_value_percent": 13}}, "host_crystal": {"space_group": "Cmc2_1", "primitive_cell_Å": ["0.0000 0.0000 4.8559", "4.4423 2.7505 0.0000", "-4.4423 2.7505 0.0000"], "supercell_matrix": [[-2, 2, 1], [-2, -2, -1], [0, -2, 1]], "nearest_image_Å": 13.5}, "run_times": ["a rough start in PBEsol or PBEsol+U, an HSE06 relaxation, and the couplings in HSE06 and then in the three other methods, in VASP (159 atoms): 3,664 s on 16 vCPUs (AMD EPYC)."]}